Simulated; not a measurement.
{"defect": "a vacancy of O", "passivant": "F", "place": "1.0 Å into the amorphous HfO₂ from interface 1, amorphous InGa₃Zn₂O₈ under amorphous HfO₂", "stack": "amorphous HfO₂ on amorphous InGa₃Zn₂O₈", "series": ["the passivants of one O vacancy (at O210, a vacancy of O) in a stack of amorphous HfO₂ on amorphous InGa₃Zn₂O₈, by the passivant", "F at the O vacancy of amorphous HfO₂ in a stack of amorphous HfO₂ on amorphous InGa₃Zn₂O₈, by its depth at interface 1, amorphous InGa₃Zn₂O₈ under amorphous HfO₂", "F, at the vacancy that O210 leaves in a stack of amorphous HfO₂ on amorphous InGa₃Zn₂O₈, and in stacks made from the same glass, by the channel's share of In among In and Ga"], "model": "The clean cell has 260 atoms and is 11.0 × 11.0 Å in the plane. It repeats 14 Å of amorphous InGa₃Zn₂O₈ and 12 Å of amorphous HfO₂, with no vacuum. The periodic stack has 14 Å of amorphous InGa₃Zn₂O₈ and 12 Å of amorphous HfO₂, with two abrupt interfaces and no hydrogen. Both glasses were melted and quenched together, with walls to keep their cations from mixing, on the learned potential NEP89, and then annealed on the learned potential PET-MAD, while a restraint kept the layers from polarising along the normal. This one was chosen from 8 that r²SCAN relaxed, by their energies, gaps, built-in fields and odd coordinations. It was quenched as InGaZnO₄, and Ga then replaced half of the In, evenly in depth and on the sites with fewer neighbours. r²SCAN aged it by keeping whichever of 601 local disturbances lowered it, and relaxed its atoms and its period at a fixed area. The glass rearranged on that replacement, with atoms moving by up to 2.3 Å, so a site may have other neighbours than in the InGaZnO₄ stack. It is one model of many possible local structures.", "method": "Plane-wave PAW DFT in our DFT code, with waves that fade out about a cutoff of 510 eV and end at 561, the one k-point (¼, ¼, ¼) and 0.01 eV of Gaussian smearing. The meta-GGA r²SCAN and the screened hybrid HSE06 each relaxed all the atoms, at a fixed lattice. The learned potential PET-MAD, which knows no charge, relaxed 58 starts of the bare defect and 42 with the passivant, and proposed their forms. Rough neutral single points, and then the relaxed states' orbitals, suggested which charges could be stable with the Fermi level between about 0.0 and 4.5 eV on HSE06's scale below. No charge past ±4 was tried, nor past ±2 in a cell that differs from the clean one only by an O atom or an added H. r²SCAN relaxed the likeliest forms, and any that were built by rule, with the charge +2, +1 or 0 when bare and +1 or 0 with the passivant. In each charge that the bare defect or the passivated one held, it also relaxed any new form among the lowest two that another learned potential found from those forms and 32 or more distortions. For the bare and the passivated defect that search had two rounds, whose starts and forms are counted together, repeats included. The second had more and other distortions, and handed up to twice as many forms to r²SCAN. HSE06 relaxed the lowest of them, and further starts. Each charge's lowest state was then solved again with a free spin and a search for lower electronic states. A charge counts only if it stays at the defect, and its periodic images are removed by this study's own solution of Komsa and Pasquarello's model for layered dielectrics. The single points are only of the charges that HSE06 holds. So small a cell can't show a shallow level. A layer's band edges are calculated apart, in the same functional on a k-mesh, and lined up by the potential at its inner atoms. They are the bulk material's, and lack a thin layer's confinement, though a monolayer's are those of the lone sheet. A crystal's have r²SCAN's shift from spin–orbit coupling, which nothing else has, and a glass's lie in the tails of its bands. No energy has vibrations or temperature.", "known_errors": "Against 10 measured activation energies of H₂'s reaction with dangling bonds and of the H's loss, with zero-point terms, HSE06 was 0.35 eV off on average (16% of their size). That missed our marks, but beat predicting no change between like cases. The others' mean misses were: HISS 0.36 eV (17%), r²SCAN 0.39 eV (18%). At the Si and Ge of a channel, its barriers counted from H₂ in the gas were on average 0.33 eV too low (21%), and its energies to free an H atom 0.48 eV too high (18%). Some of the measured barriers count from H₂ dissolved in the oxide, which could move that first error by 0.1 eV (6%) either way. Those are all in Si, SiGe, SiC or SiO₂, and no other material's, passivant's or step's energy was checked. r²SCAN's anharmonic X–H stretches were on average 2.6% from 12 measured ones, some of them on free surfaces. That failed our check, as it did no better between like cases than predicting no change. Against 10 measured levels of dangling bonds at Si and SiC under SiO₂, HSE06 was 0.58 eV off on average (28% of the gap). That failed our check, as it did no better between like cases than predicting no change. On Si its +1/0 levels were on average 0.31 eV too low (28%), and its 0/−1 levels 0.13 eV too high (12%). On SiC those of a C adatom over a second-layer C, which may not be the measured centre, were 2.01 eV too high (62%). Against 46 measured levels of main-group defects in bulk crystals, placed in the middle of such stacks' channels, HSE06 gave a value for 43, and was 0.13 eV off on average (7% of the gap). That missed our marks, but beat predicting no change between like cases. Against 24 measured levels of transition metals placed likewise, HSE06 was 0.18 eV off on average (13% of the gap). That passed our check. Against 9 measured levels in insulators, which are less surely assigned, HSE06 gave a value for 7, and was 0.54 eV off on average (8% of the insulator's calculated gap), mostly too low. That missed our marks, but beat predicting no change between like cases. Against 36 measured valence offsets at insulators, HSE06 was 0.73 eV off on average (36% of their size), mostly too low. That missed our marks, but beat predicting no change between like cases. HSE06's isotropic hyperfine couplings were a median of 22% from 9 measured ones. That missed our marks, but beat predicting no change between like cases. A 4×4 k-mesh moved r²SCAN's formation energies of seven defects by up to 0.03 eV (about 1%) in a stack on Si that is 12 Å wide, and a Si vacancy's by 0.18 eV (about 5%) in one of 11 Å. The search for forms had one round unless the method says two, and it can miss a lower one, above all in a glass. After one round, a harder search put some charge over 0.1 eV lower in r²SCAN in 18 of 70 random defects, by 0.55 eV on average (19% of those formation energies) and up to 1.3. After two, a third round did so in 8 of 50 others, by 0.47 eV on average (23% of those formation energies) and up to 1.0. A state with fewer than two unpaired electrons had our DFT code's light search for lower electronic states, and its standard one lowered none of 180 such states. In 139 defects, VASP's r²SCAN levels on the same structures differed by 0.02 eV on average (0.8% of the first layer's HSE06 gap). In 73 cases drawn at random, a wider search from another seed found a passivated form over 0.1 eV lower in r²SCAN for 21, by up to 3.44 eV (74% of its binding energy). In 69 cases, VASP's r²SCAN binding energy on the same structures differed by 0.03 eV on average (0.5%).", "notes": ["The lone interstitial: In HSE06's charge −1 it brings the new bonds O64–Hf173, O89–Hf174, O136–Hf147, Hf142–F261, Hf159–O199, Hf175–F261 and Hf180–F261. Charge +1 is lower in part of the gap, with holes in a new bond between two of the stack's anions beside the F. At the valence edge only the ion is used, since such a glass can trap holes in that way by itself.", "In HSE06 the valence band of amorphous HfO₂ reaches into the gap of amorphous InGa₃Zn₂O₈, to 0.55 eV, so a level or a Fermi level under that lies in that band.", "Bare: In HSE06 these atoms have left their sites in the clean stack, by up to 2.1 Å: in charge +2, Zn51 and Hf161. The energies and levels of such a charge include that rearrangement.", "Bare: No vacancy was annealed. An ionic glass can close up around an ionised one, so charge +2 may reach lower forms, which would raise its levels. In two bulk cells of amorphous IGZO, anneals gained 0.5 to 0.9 eV, though much of that may have been the glass's own ageing.", "Bare: The defect may have further levels in its own layer's wider gap, since a charge whose orbital lies in the bands of amorphous InGa₃Zn₂O₈ can't be kept on it here.", "Bare: At a level outside the gap of amorphous InGa₃Zn₂O₈, one of the two charges would in time give its carrier to those bands. It stays at the defect here, since this thin cell's gap is wider or its own atoms hold it.", "With the passivant: In HSE06's charge +1 the stack has rebonded well beyond the defect, and an atom over 5 Å away has moved by over 1 Å. Its energy and levels include that rearrangement.", "With the passivant: Other charges were tried only in r²SCAN, which gave none that HSE06 took up. This cell can't show a shallow level.", "With the passivant: The defect may have further levels in its own layer's wider gap, since a charge whose orbital lies in the bands of amorphous InGa₃Zn₂O₈ can't be kept on it here."], "conventions": "Edges, levels and orbitals count from each functional's own valence edge of amorphous InGa₃Zn₂O₈, where that layer comes nearest to the bare defect, though a lone interstitial inside that layer counts from the edge at its own place. A built-in field makes that edge vary with depth, which moves any energy that changes the charge. A binding energy is what it takes to remove the passivant, and a reaction energy is negative where passivation gives energy off. An energy at an edge or at mid-gap has the Fermi level there in amorphous InGa₃Zn₂O₈, and each defect in its lowest held charge. Atoms keep their numbers in the clean stack, added ones follow those, and z runs across the layers. Each near atom is at its periodic image nearest the defect, so a bond may cross the cell's edge. An IAO charge is an atom's charge in our DFT code's intrinsic atomic orbitals.", "band_edges_eV": {"HSE06": {"amorphous InGa₃Zn₂O₈": {"valence": 0.0, "conduction": 2.86}, "amorphous HfO₂": {"valence": 0.55, "conduction": 6.11}}, "HISS": {"amorphous InGa₃Zn₂O₈": {"valence": 0.0, "conduction": 3.81}, "amorphous HfO₂": {"valence": 0.59, "conduction": 6.95}}, "TASK": {"amorphous InGa₃Zn₂O₈": {"valence": 0.0, "conduction": 2.71}, "amorphous HfO₂": {"valence": 0.42, "conduction": 5.73}}, "r²SCAN": {"amorphous InGa₃Zn₂O₈": {"valence": 0.0, "conduction": 1.71}, "amorphous HfO₂": {"valence": 0.44, "conduction": 4.89}}}, "binding_energy_eV": {"against a free F atom": {"with both in charge +1": {"HSE06": 6.96, "HISS": 7.17, "r²SCAN": 7.25}, "at mid-gap": {"HSE06": 3.19, "HISS": 2.97, "r²SCAN": 4.09}, "at the conduction edge": {"HSE06": 4.62, "HISS": 4.88, "r²SCAN": 4.95}}, "against interstitial F, as found at one place 4.0 Å into the amorphous HfO₂": {"at the valence edge, with that as the fluoride ion": {"HSE06": 0.98, "r²SCAN": 1.19}, "at mid-gap, with that as the fluoride ion": {"HSE06": 0.98, "r²SCAN": 1.19}, "at the conduction edge, with that as the fluoride ion": {"HSE06": 0.98, "r²SCAN": 1.19}, "at mid-gap, with that in its lowest charge, which in HSE06 is +1": {"HSE06": 0.8, "r²SCAN": 1.19}}}, "reaction_energy_at_mid-gap_eV": {"exchanging atoms with F₂ molecules": {"HSE06": -2.42, "HISS": -2.33, "r²SCAN": -3.24}, "from HF, giving off 1/2 H₂": {"HSE06": 0.49, "HISS": 0.71, "r²SCAN": -0.42}}, "effect on the gap of amorphous InGa₃Zn₂O₈": {"bare, it has the charge +2 across the gap, as a fixed charge or an ionised donor; with the passivant, it has the charge +1 across the gap, as a fixed charge or an ionised donor": ["HSE06", "HISS", "r²SCAN"]}, "lowest_held_charges_as_the_Fermi_level_rises_through_that_gap": {"bare": {"HSE06": ["+2"], "HISS": ["+2"], "TASK": ["+2"], "r²SCAN": ["+2"]}, "passivated": {"HSE06": ["+1"], "HISS": ["+1"], "r²SCAN": ["+1"]}}, "charge_transition_levels_eV": {"bare": {"+2/+1, which are never the lowest together in HSE06": {"HSE06": 5.2, "HISS": 6.1, "TASK": 3.86, "r²SCAN": 4.01}, "+2/0": {"HSE06": 4.57, "HISS": 5.35, "TASK": 3.67, "r²SCAN": 3.55}, "+1/0, which are never the lowest together in HSE06": {"HSE06": 3.94, "HISS": 4.61, "TASK": 3.48, "r²SCAN": 3.08}}, "passivated": "No deep level was found."}, "agreement_of_the_functionals": {"spread_of_the_binding_energy_at_mid-gap": "1.12 eV, or 35% of HSE06's binding energy", "all_give_the_reaction_with_the_elements_one_sign": true, "all_give_one_effect_on_the_gap": true}, "bare_at_mid-gap_in_HSE06": [{"charge": "+2", "net_spin_moment_mu_B": 0, "atoms": [{"atom": "Hf174", "bonds_angstrom": {"O201": 1.993, "O139": 2.068, "O130": 2.082, "O257": 2.132, "O117": 2.172, "O89": 2.227}, "iao_charge": 1.61, "iao_charge_in_the_clean_stack": 1.57}, {"atom": "Hf173", "bonds_angstrom": {"O136": 1.996, "O64": 2.009, "O139": 2.036, "O229": 2.296, "O243": 2.309, "O214": 2.382, "O246": 2.442}, "iao_charge": 1.54, "iao_charge_in_the_clean_stack": 1.55}, {"atom": "Hf161", "bonds_angstrom": {"O72": 1.956, "O85": 2.018, "O229": 2.048, "O213": 2.06, "O76": 2.199}, "iao_charge": 1.56, "iao_charge_in_the_clean_stack": 1.66}, {"atom": "In23", "bonds_angstrom": {"O114": 2.033, "O90": 2.081, "O212": 2.263, "O196": 2.303, "O259": 2.315, "O91": 2.398}, "iao_charge": 1.21, "iao_charge_in_the_clean_stack": 1.18}, {"atom": "O113", "bonds_angstrom": {"Hf144": 2.001, "Zn51": 2.023, "Hf178": 2.182}, "bond_angles_degrees": [86.7, 101.8, 161.0], "iao_charge": -0.92, "iao_charge_in_the_clean_stack": -0.79}, {"atom": "Ga29", "bonds_angstrom": {"O211": 1.842, "O185": 1.853, "O121": 1.882, "O197": 1.889}, "bond_angles_degrees": [98.2, 98.6, 99.0, 105.6, 126.2, 132.9], "iao_charge": 1.11, "iao_charge_in_the_clean_stack": 1.09}, {"atom": "O251", "bonds_angstrom": {"Ga21": 1.868, "Ga19": 1.872, "In26": 2.106}, "bond_angles_degrees": [98.9, 120.6, 140.1], "iao_charge": -0.84, "iao_charge_in_the_clean_stack": -0.78}, {"atom": "Zn49", "bonds_angstrom": {"O228": 1.953, "O96": 2.002, "O110": 2.013, "O215": 2.197}, "bond_angles_degrees": [84.9, 89.3, 116.5, 118.3, 118.3, 119.8], "iao_charge": 1.49, "iao_charge_in_the_clean_stack": 1.47}], "distances_across_the_defect_angstrom": {"Hf174–Hf173": 3.58, "Hf173–Hf161": 4.24, "Hf174–Hf161": 5.02}, "new_bonds_angstrom": {"Zn49–O215": 2.2, "Zn51–O113": 2.02, "Zn51–O137": 2.02, "Zn52–O124": 2.06, "O64–Hf173": 2.01, "O76–Hf161": 2.2, "O85–Hf161": 2.02, "O89–Hf174": 2.23, "O136–Hf147": 2.58, "O139–Hf174": 2.07, "Hf173–O214": 2.38, "Hf173–O246": 2.44}, "broken_bonds_angstrom": {"In23–O113": 2.86, "Ga29–O251": 2.79, "Zn49–O98": 2.95, "Zn51–O196": 4.02, "Zn51–O209": 4.24, "Zn59–O121": 2.96, "O64–Hf180": 3.14, "O89–Hf173": 3.01, "O109–Hf147": 3.25, "O114–Hf161": 3.74, "O137–Hf161": 3.87, "O139–Hf180": 3.59, "Hf156–O246": 3.56, "Hf159–O214": 2.99}, "largest_move_of_a_host_atom_angstrom": {"within 5 Å": 2.11, "beyond": 0.71}, "included_correction_for_periodic_images_eV": 0.14}], "passivated_in_HSE06": [{"charge": "+1", "net_spin_moment_mu_B": 0, "atoms": [{"atom": "F261", "bonds_angstrom": {"Hf173": 2.217, "Hf174": 2.277, "Hf161": 2.323}, "bond_angles_degrees": [97.7, 99.1, 102.4], "iao_charge": -0.5}, {"atom": "O137", "bonds_angstrom": {"Hf161": 2.069, "Hf174": 2.192, "Hf178": 2.199}, "bond_angles_degrees": [97.6, 110.4, 143.5], "iao_charge": -0.8, "iao_charge_in_the_clean_stack": -0.78}, {"atom": "Hf170", "bonds_angstrom": {"O242": 1.96, "O72": 2.003, "O255": 2.023, "O252": 2.024, "O109": 2.115}, "iao_charge": 1.51, "iao_charge_in_the_clean_stack": 1.5}, {"atom": "Hf164", "bonds_angstrom": {"O221": 1.93, "O248": 1.996, "O198": 2.104, "O117": 2.11, "O88": 2.143, "O73": 2.495}, "iao_charge": 1.57, "iao_charge_in_the_clean_stack": 1.61}, {"atom": "O201", "bonds_angstrom": {"Hf174": 1.984, "Hf173": 2.145, "Hf167": 2.249}, "bond_angles_degrees": [91.6, 110.0, 140.9], "iao_charge": -0.79, "iao_charge_in_the_clean_stack": -0.8}, {"atom": "Hf166", "bonds_angstrom": {"O92": 2.015, "O219": 2.021, "O126": 2.043, "O202": 2.067, "O247": 2.15, "O194": 2.615}, "iao_charge": 1.58, "iao_charge_in_the_clean_stack": 1.56}, {"atom": "O221", "bonds_angstrom": {"Hf164": 1.93, "Hf167": 1.987}, "bond_angles_degrees": [141.0], "iao_charge": -0.74, "iao_charge_in_the_clean_stack": -0.77}, {"atom": "Hf172", "bonds_angstrom": {"O89": 1.967, "O232": 2.02, "O187": 2.033, "O97": 2.043, "O243": 2.099}, "iao_charge": 1.53, "iao_charge_in_the_clean_stack": 1.55}], "new_bonds_angstrom": {"O73–Hf164": 2.49, "O137–Hf174": 2.19, "Hf161–F261": 2.32, "Hf173–O201": 2.14, "Hf173–F261": 2.22, "Hf174–F261": 2.28, "Hf178–O242": 2.09}, "broken_bonds_angstrom": {"O137–Hf170": 3.03, "Hf164–O201": 3.59, "Hf166–O221": 3.38, "Hf172–O242": 3.48, "Hf176–O221": 3.05}, "largest_move_of_a_host_atom_angstrom": {"within 5 Å": 1.05, "beyond": 1.19}, "included_correction_for_periodic_images_eV": 0.0, "near_atoms_angstrom": {"F261": [0.0, 0.0, 0.0], "Hf173": [-0.6, -0.78, 1.99], "Hf174": [0.73, 2.05, 0.68], "Hf161": [2.06, -1.03, -0.33], "O229": [0.89, -2.07, 1.06], "O137": [2.42, 0.66, 0.81], "O201": [-0.15, 1.3, 2.3], "O257": [0.9, 2.14, -1.37], "O63": [-2.58, -0.81, -1.21], "O89": [-2.68, 0.48, 1.49], "Zn55": [-1.79, -2.51, -0.55], "O136": [-1.93, -2.19, 1.39], "In28": [-1.94, 0.21, -2.9], "O130": [-0.76, 3.46, 0.2], "O104": [-0.38, -1.03, -3.38], "O139": [0.84, -0.75, 3.42], "O114": [3.14, 0.29, -1.8], "O117": [2.06, 3.29, 1.37], "O72": [3.58, -1.99, 0.45], "O243": [-1.63, -0.08, 3.82], "Hf167": [0.24, 0.95, 4.49], "Hf178": [3.96, 2.13, 1.36], "Hf172": [-3.19, 1.2, 3.24], "Hf170": [4.59, -1.13, 1.95], "O109": [-4.72, -1.89, 0.93], "O242": [5.21, 0.49, 1.03], "O221": [0.94, 2.81, 4.46], "O88": [3.47, 2.52, 3.29], "Hf164": [1.94, 4.02, 3.34], "O252": [4.24, -0.09, 3.66], "O187": [-2.84, 3.13, 3.8], "O92": [1.85, 0.24, 5.57], "O232": [-4.18, -0.17, 4.34], "O97": [-4.98, 2.1, 2.83], "O73": [2.8, -5.06, 2.01], "O198": [0.37, 5.42, 3.3], "O255": [5.21, -2.49, 3.31], "O202": [3.69, 2.66, 5.91], "O248": [3.19, 5.08, 4.49], "Hf166": [2.55, 1.39, 7.07], "O194": [4.75, 0.25, 6.23], "O126": [1.49, 3.07, 7.55], "O247": [1.14, 0.31, 8.29], "O219": [3.58, 0.96, 8.75]}}], "higher_forms_with_the_passivant": {"charge +1": {"HSE06": [{"eV_higher": 0.05, "net_spin_moment_mu_B": 0, "new_bonds_angstrom": {"O64–Hf173": 2.05, "Hf161–F261": 2.65, "Hf173–F261": 2.19, "Hf174–F261": 2.11, "Hf178–O242": 2.12}, "broken_bonds_angstrom": {"O64–Hf180": 2.88, "O89–Hf173": 3.12, "Hf172–O242": 3.37}}], "r²SCAN": [{"eV_higher": 0.1, "net_spin_moment_mu_B": 0, "new_bonds_angstrom": {"O64–Hf173": 2.06, "Hf161–F261": 2.58, "Hf173–F261": 2.2, "Hf174–F261": 2.13, "Hf178–O242": 2.12}, "broken_bonds_angstrom": {"O64–Hf180": 2.86, "O89–Hf173": 3.08, "Hf172–O242": 3.36}}, {"eV_higher": 0.18, "net_spin_moment_mu_B": 0, "new_bonds_angstrom": {"O64–Hf173": 2.01, "O89–Hf174": 2.29, "Hf161–F261": 2.32, "Hf173–F261": 2.3, "Hf174–F261": 2.08}, "broken_bonds_angstrom": {"O64–Hf180": 2.92, "O89–Hf173": 2.99, "O109–Hf147": 3.12}}, {"eV_higher": 0.23, "net_spin_moment_mu_B": 0, "new_bonds_angstrom": {"O64–Hf173": 2.3, "Hf161–F261": 2.47, "Hf173–F261": 2.23, "Hf174–F261": 2.09, "Hf178–O242": 2.6}}, {"eV_higher": 0.28, "net_spin_moment_mu_B": 0, "new_bonds_angstrom": {"O64–Hf173": 2.25, "Hf161–F261": 2.54, "Hf173–O214": 2.35, "Hf173–F261": 2.38, "Hf174–F261": 2.08, "Hf178–O242": 2.5}, "broken_bonds_angstrom": {"Hf159–O214": 3.05}}]}}, "charges_tried_and_not_held_with_the_passivant": {"r²SCAN": {"0": "an electron lay in the stack's own empty states, wholly or in part"}}, "run_times": ["r²SCAN relaxation in our DFT code, 42 runs (259 to 261 atoms): 149 to 1,192 s each on 16 vCPUs (AMD EPYC, Intel Xeon).", "search of the defect's forms with the learned potential PET-MAD, 6 runs (259 to 261 atoms): 349 to 1,691 s each on 16 vCPUs (AMD EPYC).", "r²SCAN single point with a search for lower states in our DFT code, 10 runs (259 to 261 atoms): 153 to 571 s each on 32 vCPUs (AMD EPYC, Intel Xeon).", "r²SCAN rough single points on the proposed forms in our DFT code, 14 runs (259 to 261 atoms): 81 to 288 s each on 16 vCPUs (AMD EPYC, Intel Xeon).", "relaxations with a learned potential, and not DFT, 14 runs (259 to 261 atoms): 8 to 22 s each on one shared H100.", "HSE06 relaxation in our DFT code, 6 runs (260 to 261 atoms): 300 to 962 s each on 32 vCPUs (AMD EPYC, Intel Xeon).", "HSE06 single point with a search for lower states in our DFT code (260 atoms): 1,134 s on 32 vCPUs (AMD EPYC).", "HSE06 relaxation in our DFT code, 5 runs (259 to 261 atoms): 26 to 61 s each on one H200.", "HSE06 relaxation in our DFT code (259 atoms): 42 s on one H100.", "HSE06 single point with a search for lower states in our DFT code, 2 runs (259 to 261 atoms): 61 to 66 s each on one H100.", "HSE06 single point with a search for lower states in our DFT code, 5 runs (259 to 261 atoms): 59 to 75 s each on one H200.", "HISS single point with a search for lower states in our DFT code, 3 runs (259 to 260 atoms): 89 to 107 s each on one H200.", "HISS single point with a search for lower states in our DFT code (260 atoms): 1,857 s on 32 vCPUs (Intel Xeon).", "HISS single point with a search for lower states in our DFT code (259 atoms): 81 s on one H100.", "TASK single point with a search for lower states in our DFT code, 4 runs (259 to 260 atoms): 206 to 612 s each on 32 vCPUs (AMD EPYC, Intel Xeon)."]}